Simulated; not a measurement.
{"material": "amorphous SiO₂/largely crystalline HfO₂ with an oxide layer of 75% Ti and 25% Ga", "family": "dipole layers between amorphous silica and largely crystalline hafnia", "design": {"dopant": "Ga", "codopant": "Ti", "share": 75}, "added_cations_1e14_per_cm2": {"Ga": 1.81, "Ti": 5.44}, "method": "Learned potentials made this structure. NEP89 quenched the two films, and PET-MAD relaxed them, and then, with every mass set to 25 u, melted the middle of the stack at 5000 K, held it at 3200 K for 4.5 ps, cooled it to 1400 K in 9 ps and then to 100 K, and relaxed it. r²SCAN at 500 eV (PAW, Γ point, dipole correction) then relaxed it for up to 12 steps, towards 0.12 eV/Å. Atoms tagged 0 stayed where the potentials put them, and those tagged 2 moved as one body. The undoped stacks' and crystalline oxides' values were calculated beforehand in the DFT code, with the same PAW files. A threshold shift is the vacuum step of a blank, which is the same stack with a layer of HfO₂, less this stack's.", "check_against_measurements": "This method missed its check: for six elements, differences between mean shifts were 0.32 V off, where 0.25 was allowed and predicting no change gives 0.44. That supports a large change's direction, and not its size. The other quantities are unchecked. No measured shift was compared for Ga. Measured with Ti alone, in other stacks: about +0.25 V for 1 nm of its oxide (Maeng et al., Applied Physics Letters 96, 082905, 2010).", "limits": "There is no silicon channel, gate metal or fixed charge, and the layer was put at the interface by hand. The potentials have no explicit long-range electrostatics. PET-MAD's energies favour large dipoles more than r²SCAN's do, so it probably exaggerates differences between layers. The slab's free faces can set its gap. The melt's height is fixed by an assumed volume for each oxide, which the added thickness mostly repeats.", "note": "This is one small glass. Its step scatters from glass to glass by 0.6 to 1.2 V, depending on the layer, so only the mean of many is a prediction. A state's shares are as the DFT code divides it among the atoms, and another division would give other shares.", "zero_of_the_shifts": "The blank only adds HfO₂ to HfO₂, which should shift nothing, yet its vacuum step lies 0.26 ± 0.05 V from that of the stack with no layer, for an unknown cause. So the zero of these shifts is unsure by about that much, and those from the blank were mostly more negative than the measured ones.", "threshold_shift_of_all_cells_V": {"mean": 0.003, "standard_error": 0.065, "cells": 126, "mean_from_the_stack_with_no_layer": 0.259}, "r2SCAN": {"vacuum_step_hafnia_less_silica_eV": -1.604, "slab_gap_eV": 3.476, "highest_filled_state_shares": {"O": 0.95, "Si": 0.01, "Hf": 0.02, "Ti": 0.01, "Ga": 0.01}, "lowest_empty_state_shares": {"O": 0.22, "Si": 0.02, "Hf": 0.01, "Ti": 0.75, "Ga": 0.0}, "threshold_shift_V": 0.187, "largest_force_left_eV_per_angstrom": 0.087, "dopants": {"Ga": {"effective_coordination_number": 4.23, "oxygen_bond_angstrom": 1.901, "share_of_its_oxygens_on_Si": 0.11, "share_of_its_oxygens_on_Hf": 0.67}, "Ti": {"effective_coordination_number": 4.29, "oxygen_bond_angstrom": 1.869, "share_of_its_oxygens_on_Si": 0.56, "share_of_its_oxygens_on_Hf": 0.32}}, "Si_O_Si_bridges": 40, "oxygens_on_one_Si": 16, "O_O_bonds": 0}, "structure_from_the_learned_potentials": {"cell_angstrom": [10.5, 10.5, 29.0], "elements": "O O O O O O Si O O O O O Si Si O O Si O O Si O O Si Si O O O Si O Si Si O O O O O Si O O O Si O O Si Si Si O Si Si Si Si Si O O Si Si O O O O O Si O O Si O O O O O O O Hf O Hf Hf O Hf Hf Hf O Hf O O O O O O O Hf Hf O Hf Hf O O O O Hf O O O Hf O O O O Hf O O O O O Hf O O O Hf Hf Hf O Hf O O O Hf Hf O O O O O O O O O O Hf Hf O O O Hf O O O Ti O Ti Ga O Ti Ga O O Ti O O O O O O O O Ti O Ti", "tags": "11011101000011110100001111110101011001101010001011111001111110011000000121112121222212212121211121221121211211122111211112222122112212222121112211111111111111111111111", "positions_angstrom": [[6.203, 3.957, 10.827], [6.863, 9.352, 11.28], [5.738, 10.232, 6.367], [6.46, 7.174, 14.378], [0.968, 1.097, 12.943], [4.418, 2.605, 9.619], [6.43, 6.566, 7.596], [0.72, 6.445, 11.795], [1.25, 0.537, 7.48], [0.655, 1.933, 5.36], [3.642, 8.702, 6.806], [6.142, 5.999, 9.117], [2.683, 6.482, 15.508], [4.909, 6.43, 10.101], [10.039, 1.353, 9.169], [8.438, 3.244, 11.659], [0.728, 7.141, 7.996], [2.139, 1.57, 9.655], [9.621, 7.134, 5.45], [8.644, 1.46, 8.335], [10.139, 5.967, 7.754], [3.02, 0.403, 5.687], [6.029, 6.291, 13.063], [0.195, 10.181, 12.781], [3.275, 9.406, 17.527], [1.38, 4.144, 13.107], [8.464, 7.963, 13.031], [1.078, 5.743, 13.203], [0.461, 9.756, 5.255], [8.38, 8.961, 11.754], [0.999, 1.764, 8.517], [3.963, 5.14, 10.423], [2.16, 6.698, 7.344], [1.038, 7.501, 9.535], [5.555, 6.888, 11.586], [4.944, 6.432, 6.881], [1.363, 0.512, 5.864], [7.752, 2.566, 9.119], [10.492, 9.526, 14.25], [7.773, 0.113, 8.109], [3.729, 1.147, 9.605], [8.379, 9.39, 5.938], [5.254, 4.09, 15.919], [7.14, 9.61, 6.995], [4.124, 10.233, 6.745], [3.674, 7.267, 7.516], [4.132, 3.099, 12.21], [10.28, 2.947, 6.345], [0.37, 7.802, 10.966], [2.45, 9.31, 16.092], [5.83, 0.099, 11.549], [7.284, 2.772, 10.63], [7.505, 5.447, 13.011], [0.056, 8.493, 7.401], [9.87, 8.713, 5.948], [4.596, 3.699, 10.798], [4.394, 0.177, 10.753], [2.392, 6.381, 13.917], [4.878, 5.241, 13.467], [10.305, 6.148, 14.16], [0.952, 9.097, 11.787], [9.252, 5.818, 6.398], [8.962, 2.128, 6.883], [9.282, 8.132, 10.661], [7.923, 3.825, 13.079], [9.746, 4.379, 5.754], [3.961, 7.389, 9.111], [6.796, 8.162, 7.659], [7.65, 5.815, 6.803], [4.055, 0.388, 8.238], [0.745, 3.134, 7.66], [6.663, 1.394, 11.146], [5.082, 6.681, 22.215], [6.566, 6.984, 17.64], [5.168, 0.087, 17.739], [8.556, 5.581, 18.157], [5.082, 2.797, 23.688], [6.765, 8.248, 19.584], [3.332, 4.093, 23.318], [1.538, 0.36, 18.394], [1.582, 2.798, 23.691], [6.833, 9.344, 23.316], [10.332, 0.314, 21.93], [6.832, 2.844, 21.734], [6.708, 1.633, 18.138], [5.084, 8.05, 23.686], [5.082, 10.49, 23.74], [8.308, 2.766, 16.345], [3.33, 2.843, 21.733], [1.452, 5.653, 18.255], [3.332, 9.344, 23.316], [8.552, 9.448, 19.923], [6.83, 4.093, 23.318], [10.322, 3.037, 19.561], [6.97, 9.552, 17.975], [1.515, 6.874, 20.073], [3.332, 0.316, 21.926], [5.442, 9.511, 15.956], [8.58, 6.68, 22.216], [10.336, 8.094, 21.73], [1.633, 9.336, 19.665], [8.484, 1.722, 20.036], [10.332, 9.341, 23.317], [1.551, 1.632, 20.106], [3.333, 5.566, 21.929], [10.292, 6.823, 18.135], [5.142, 1.866, 20.177], [1.582, 6.68, 22.214], [10.338, 1.532, 18.25], [10.212, 4.298, 17.792], [8.605, 5.475, 16.055], [8.582, 8.049, 23.687], [8.582, 10.49, 23.745], [6.826, 3.03, 19.629], [1.664, 4.062, 19.45], [4.956, 9.443, 19.474], [10.333, 2.841, 21.736], [8.553, 0.353, 18.404], [10.272, 8.229, 19.611], [3.368, 2.773, 19.637], [10.148, 9.483, 17.994], [5.083, 1.43, 22.216], [3.333, 8.093, 21.732], [1.582, 5.239, 23.741], [5.082, 5.24, 23.743], [5.027, 5.511, 17.437], [1.582, 1.43, 22.218], [8.583, 2.799, 23.691], [8.754, 0.263, 16.289], [6.832, 4.368, 18.002], [8.578, 5.239, 23.744], [6.831, 5.566, 21.928], [3.338, 6.537, 18.305], [6.836, 8.094, 21.731], [1.582, 8.048, 23.685], [6.834, 0.318, 21.928], [1.583, 10.489, 23.744], [3.39, 8.08, 19.589], [10.331, 4.094, 23.32], [2.014, 5.27, 16.361], [5.162, 6.988, 20.119], [8.413, 6.906, 19.873], [8.584, 1.431, 22.219], [10.33, 5.566, 21.93], [1.837, 7.827, 15.999], [3.191, 9.794, 14.754], [4.632, 0.391, 14.674], [4.239, 6.611, 15.889], [9.616, 3.772, 15.814], [6.504, 2.854, 16.546], [1.258, 10.379, 16.369], [4.835, 3.51, 13.934], [6.617, 8.124, 16.059], [0.709, 2.747, 15.413], [8.618, 4.211, 19.749], [8.629, 6.774, 14.418], [3.482, 2.106, 14.406], [8.516, 8.121, 15.77], [9.187, 10.332, 12.135], [6.588, 3.061, 13.675], [9.176, 3.718, 14.031], [5.489, 0.122, 13.138], [4.537, 4.142, 18.879], [5.381, 1.414, 16.026], [9.886, 9.54, 15.976], [3.353, 1.355, 18.19], [1.624, 2.509, 13.93]]}, "structure_after_r2SCAN": {"cell_angstrom": [10.5, 10.5, 29.0], "elements": "O O O O O O Si O O O O O Si Si O O Si O O Si O O Si Si O O O Si O Si Si O O O O O Si O O O Si O O Si Si Si O Si Si Si Si Si O O Si Si O O O O O Si O O Si O O O O O O O Hf O Hf Hf O Hf Hf Hf O Hf O O O O O O O Hf Hf O Hf Hf O O O O Hf O O O Hf O O O O Hf O O O O O Hf O O O Hf Hf Hf O Hf O O O Hf Hf O O O O O O O O O O Hf Hf O O O Hf O O O Ti O Ti Ga O Ti Ga O O Ti O O O O O O O O Ti O Ti", "tags": "11011101000011110100001111110101011001101010001011111001111110011000000121112121222212212121211121221121211211122111211112222122112212222121112211111111111111111111111", "positions_angstrom": [[6.082, 3.91, 10.789], [6.566, 9.268, 11.175], [5.738, 10.232, 6.367], [6.059, 7.152, 14.328], [0.534, 1.053, 12.901], [4.378, 2.584, 9.494], [6.43, 6.566, 7.596], [0.31, 6.348, 11.7], [1.25, 0.537, 7.48], [0.655, 1.933, 5.36], [3.642, 8.702, 6.806], [6.142, 5.999, 9.117], [2.178, 6.489, 15.4], [4.856, 6.387, 10.051], [10.037, 1.347, 9.158], [8.203, 3.154, 11.748], [0.728, 7.141, 7.996], [2.094, 1.587, 9.675], [9.621, 7.134, 5.45], [8.644, 1.46, 8.335], [10.139, 5.967, 7.754], [3.02, 0.403, 5.687], [5.687, 6.238, 13.036], [-0.182, 10.114, 12.712], [2.723, 9.428, 17.372], [0.948, 4.076, 13.048], [8.096, 7.864, 12.918], [0.643, 5.674, 13.121], [0.461, 9.756, 5.255], [8.078, 8.85, 11.635], [0.999, 1.764, 8.517], [3.878, 5.105, 10.273], [2.16, 6.698, 7.344], [0.937, 7.505, 9.551], [5.367, 6.852, 11.552], [4.944, 6.432, 6.881], [1.363, 0.512, 5.864], [7.734, 2.536, 9.143], [10.035, 9.463, 14.166], [7.773, 0.113, 8.109], [3.66, 1.145, 9.573], [8.379, 9.39, 5.938], [4.736, 4.074, 15.817], [7.14, 9.61, 6.995], [4.124, 10.233, 6.745], [3.674, 7.267, 7.516], [3.916, 3.057, 12.048], [10.28, 2.947, 6.345], [0.097, 7.747, 10.903], [1.909, 9.34, 15.93], [5.621, 0.052, 11.514], [7.149, 2.701, 10.616], [7.147, 5.377, 13.044], [0.056, 8.493, 7.401], [9.87, 8.713, 5.948], [4.481, 3.669, 10.678], [4.184, 0.16, 10.754], [1.956, 6.333, 13.808], [4.488, 5.224, 13.367], [9.89, 6.085, 14.096], [0.634, 9.019, 11.788], [9.252, 5.818, 6.398], [8.962, 2.128, 6.883], [9.017, 8.06, 10.543], [7.546, 3.754, 13.1], [9.746, 4.379, 5.754], [3.961, 7.389, 9.111], [6.796, 8.162, 7.659], [7.65, 5.815, 6.803], [4.055, 0.388, 8.238], [0.745, 3.134, 7.66], [6.471, 1.33, 11.084], [4.478, 6.724, 22.08], [6.044, 6.995, 17.53], [4.583, 0.085, 17.588], [7.984, 5.607, 18.054], [4.477, 2.84, 23.554], [6.185, 8.278, 19.454], [2.727, 4.136, 23.184], [0.967, 0.397, 18.244], [0.978, 2.841, 23.556], [6.229, 9.387, 23.181], [9.728, 0.357, 21.795], [6.227, 2.886, 21.599], [6.099, 1.648, 18.012], [4.48, 8.092, 23.552], [4.477, 10.532, 23.606], [7.805, 2.778, 16.391], [2.726, 2.885, 21.599], [0.893, 5.685, 18.16], [2.728, 9.386, 23.181], [7.972, 9.492, 19.781], [6.225, 4.136, 23.184], [9.751, 3.057, 19.443], [6.398, 9.567, 17.828], [0.932, 6.916, 19.944], [2.728, 0.358, 21.792], [4.898, 9.477, 15.82], [7.976, 6.722, 22.082], [9.731, 8.137, 21.595], [1.052, 9.371, 19.508], [7.89, 1.746, 19.892], [9.728, 9.384, 23.183], [0.963, 1.655, 19.967], [2.729, 5.609, 21.794], [9.722, 6.851, 18.018], [4.551, 1.908, 20.05], [0.977, 6.722, 22.079], [9.762, 1.561, 18.116], [9.688, 4.335, 17.723], [8.126, 5.457, 15.964], [7.978, 8.091, 23.552], [7.977, 10.533, 23.611], [6.247, 3.044, 19.504], [1.089, 4.096, 19.364], [4.388, 9.47, 19.334], [9.729, 2.884, 21.602], [7.97, 0.385, 18.245], [9.688, 8.267, 19.471], [2.783, 2.793, 19.499], [9.565, 9.517, 17.855], [4.479, 1.473, 22.081], [2.729, 8.136, 21.597], [0.977, 5.282, 23.607], [4.477, 5.282, 23.608], [4.48, 5.523, 17.318], [0.978, 1.472, 22.083], [7.979, 2.842, 23.556], [8.174, 0.273, 16.117], [6.252, 4.407, 17.912], [7.974, 5.282, 23.61], [6.226, 5.608, 21.794], [2.769, 6.588, 18.176], [6.231, 8.137, 21.596], [0.977, 8.091, 23.55], [6.23, 0.36, 21.793], [0.979, 10.532, 23.609], [2.812, 8.119, 19.451], [9.727, 4.136, 23.185], [1.479, 5.301, 16.266], [4.578, 7.02, 19.985], [7.832, 6.938, 19.759], [7.98, 1.474, 22.084], [9.725, 5.609, 21.796], [1.333, 7.845, 15.832], [2.67, 9.849, 14.609], [4.191, 0.348, 14.519], [3.735, 6.61, 15.775], [9.178, 3.71, 15.838], [5.985, 2.847, 16.418], [0.712, 10.397, 16.235], [4.405, 3.485, 13.812], [6.13, 8.14, 15.962], [0.293, 2.712, 15.432], [8.049, 4.234, 19.626], [8.224, 6.728, 14.373], [3.03, 2.119, 14.229], [8.031, 8.111, 15.702], [8.846, 10.244, 12.002], [6.191, 3.024, 13.678], [8.778, 3.645, 14.081], [5.245, 0.085, 13.099], [3.904, 4.168, 18.715], [4.871, 1.397, 15.868], [9.338, 9.562, 15.854], [2.78, 1.373, 18.049], [1.155, 2.462, 13.904]]}, "run_times": ["melt and quench of 2 cells with the learned potential PET-MAD, 64 runs (167 atoms): 2,525 to 5,817 s each on 4 vCPUs (AMD EPYC, Intel Xeon).", "r²SCAN relaxation, 128 runs (167 atoms): 104 to 1,191 s each on 16 vCPUs (AMD EPYC, Intel Xeon).", "HSE06 single point, 4 runs (167 atoms): 773 to 1,158 s each on 16 vCPUs (Intel Xeon)."]}